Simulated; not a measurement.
{"material": "amorphous Ti₉₀Zn₁₀ oxide", "family": "optical oxide films and glasses", "design": {"base": "Ti", "second": "Zn", "second_percent": 10, "third": null, "third_percent": 0, "fourth": null, "fourth_percent": 0}, "nominal_atomic_percent": {"O": 65.52, "Ti": 31.03, "Zn": 3.45}, "method": "One cell of this glass, which learned potentials quenched from the melt and DFT then relaxed. One cell's values scatter about the glass's. Springs kept the hot anions from pairing. So fast a quench leaves more disorder than a real glass has, and the composition may really crystallise or unmix. VASP then calculated the cells in r²SCAN+rVV10 at one k-point, without spin. A cell counts as relaxed if no force is over 0.15 eV/Å. A learned potential proposes how the ions follow a strain or a field, and directions in which it slides are pinned. That can leave one cell's modulus a fifth too high. The moduli are Voigt's averages, an upper bound. Neighbours are counted within 1.32 times the cation's usual distance to its three nearest anions, and their means are over the cations. The mean bond length averages each kind of bond's median. The formation energy is from the elements' crystals and molecules, whose runs had their own cutoff and k-meshes, with no correction. The electrons' responses are plain r²SCAN's. The spectrum is of independent electrons on a finer mesh, with the empty bands raised by HSE06's shift. Tauc's line is fitted where α is 30,000 to 200,000 per cm, and no gap is given where it ends well below the cells' lowest transitions. The index is at 633 nm, from ε∞ in a finite field, with that spectrum's dispersion.", "check_against_measurements": {"summary": "Against measurements on dense films and bulk glasses of oxides and oxynitrides, this method's mean error, and its root-mean-square error in a change, were: density 1% low and 5% (45 cases); Young's modulus 18% low and 21% (29 cases); index 1% high and 3% (34 cases); dielectric constant κ 3% low and 37% (76 cases); Tauc gap 13% low and 23% (31 cases, and 1 with no value). Over amorphous materials of all sorts, they were 1% high and 2% for 50 bond lengths, and 1% high and 13% for 53 coordination numbers. No formation energy or thermal conductivity was compared.", "properties": {"density": {"bar": "met", "least_change_taken_as_resolved": "12%"}, "Young's modulus": {"bar": "missed, with an error in a change of 21% (23% among films), against a bar of 11% and 64% for predicting no change", "least_change_taken_as_resolved": "26%"}, "refractive index": {"bar": "missed, with an error in a change of 4.1% among films, against a bar of 3.5% and 19% for predicting no change", "least_change_taken_as_resolved": "7%"}, "dielectric constant κ": {"bar": "missed, with an error in a change of 37% (45% among films), against a bar of 15% and 90% for predicting no change", "least_change_taken_as_resolved": "57%"}, "Tauc gap": {"bar": "missed, with an error in a change of 23%, against a bar of 9% and 39% for predicting no change", "least_change_taken_as_resolved": "26%"}, "mean bond length": {"bar": "missed, with an error in a change of 2.7% among films, against a bar of 2% and 22% for predicting no change", "least_change_taken_as_resolved": "4%"}, "mean coordination number": {"bar": "missed, with an error in a change of 13% (15% among films), against a bar of 10% and 69% for predicting no change", "least_change_taken_as_resolved": "17%"}}}, "atoms_in_the_cell": {"O": 66, "Ti": 31, "Zn": 4}, "density_g_per_cm3": 4.119, "youngs_modulus_gpa": 114.919, "mean_coordination": 5.686, "mean_bond_length_angstrom": 1.953, "formation_energy_ev_per_atom": -3.149, "bulk_modulus_gpa": 103.378, "shear_modulus_gpa": 43.704, "failures": [], "structure_from_the_learned_potential": {"cubic_cell_side_angstrom": 10.428, "positions_angstrom": {"O": [[5.328, 5.497, 1.216], [10.235, 4.948, 8.254], [8.369, 4.088, 9.646], [1.579, 6.679, 9.435], [3.446, 4.939, 9.924], [7.535, 0.919, 0.42], [3.363, 0.105, 8.651], [2.581, 5.104, 7.271], [7.807, 5.019, 6.968], [6.895, 8.207, 2.698], [0.764, 3.902, 3.072], [1.424, 6.937, 5.252], [9.534, 2.717, 1.127], [4.45, 6.778, 3.198], [5.945, 0.526, 2.624], [10.001, 0.492, 10.124], [5.242, 0.004, 0.268], [5.835, 1.973, 4.616], [1.015, 8.905, 3.609], [1.347, 1.356, 7.366], [2.822, 4.472, 4.723], [9.45, 2.102, 8.194], [0.487, 1.448, 4.629], [5.348, 8.833, 7.86], [4.965, 9.115, 4.463], [1.542, 2.83, 9.644], [9.149, 8.565, 4.505], [8.061, 5.271, 1.643], [2.588, 9.791, 6.09], [0.184, 4.844, 0.488], [2.317, 6.196, 1.701], [8.509, 9.618, 8.471], [6.889, 5.911, 9.712], [0.774, 8.506, 0.802], [6.613, 8.303, 0.182], [4.128, 7.618, 9.938], [5.656, 3.132, 10.048], [5.331, 4.352, 6.259], [3.75, 2.674, 7.922], [9.357, 7.112, 9.965], [7.555, 10.284, 6.006], [9.576, 5.693, 4.969], [10.158, 10.136, 6.12], [10.006, 7.684, 6.918], [2.835, 7.829, 7.416], [7.504, 7.306, 7.878], [4.648, 7.027, 5.687], [10.11, 6.563, 2.426], [6.547, 2.983, 2.02], [2.349, 0.094, 0.506], [3.133, 0.479, 3.228], [8.529, 3.567, 3.507], [3.537, 8.674, 1.639], [6.777, 1.46, 8.131], [3.084, 2.19, 5.462], [8.746, 9.295, 1.176], [0.459, 3.508, 5.939], [7.032, 7.722, 5.654], [6.79, 5.578, 4.572], [4.852, 0.402, 6.212], [5.067, 6.179, 8.05], [8.556, 0.716, 3.203], [8.061, 2.49, 5.629], [3.754, 2.313, 0.959], [0.837, 9.293, 8.622], [0.476, 0.462, 2.316]], "Ti": [[9.415, 0.912, 1.414], [4.694, 0.46, 4.111], [3.133, 6.293, 8.58], [2.121, 9.758, 2.188], [3.668, 3.858, 6.345], [6.205, 6.064, 6.554], [3.978, 6.748, 1.386], [4.249, 8.774, 6.412], [9.683, 4.325, 2.093], [5.973, 7.476, 4.064], [3.201, 1.035, 7.017], [10.206, 3.622, 9.484], [8.227, 0.892, 9.035], [6.69, 1.336, 6.331], [10.153, 10.211, 4.097], [8.187, 4.555, 5.133], [6.676, 4.543, 0.571], [8.468, 5.736, 8.68], [1.515, 3.107, 4.478], [1.163, 8.723, 6.972], [5.996, 7.554, 9.037], [8.418, 8.67, 6.544], [10.369, 7.235, 4.132], [3.426, 3.207, 9.776], [3.757, 9.559, 10.187], [5.482, 1.858, 0.91], [0.863, 6.601, 0.657], [6.862, 9.651, 1.334], [7.318, 2.116, 3.501], [9.917, 8.896, 9.965], [10.281, 1.721, 6.481]], "Zn": [[3.1, 6.356, 4.515], [1.389, 0.848, 9.362], [8.293, 7.199, 1.51], [0.685, 5.475, 6.526]]}}, "structure_relaxed_by_dft": {"cubic_cell_side_angstrom": 10.414, "positions_angstrom": {"O": [[5.334, 5.532, 1.174], [10.209, 4.943, 8.247], [8.349, 4.114, 9.668], [1.55, 6.677, 9.423], [3.435, 4.943, 9.905], [7.533, 0.922, 0.437], [3.366, 0.087, 8.598], [2.559, 5.12, 7.253], [7.79, 5.032, 6.965], [6.883, 8.212, 2.713], [0.717, 3.91, 3.095], [1.42, 6.975, 5.292], [9.492, 2.689, 1.148], [4.454, 6.767, 3.212], [5.935, 0.552, 2.592], [10.021, 0.44, 10.133], [5.241, 10.406, 0.234], [5.949, 2.005, 4.612], [1.004, 8.882, 3.592], [1.305, 1.355, 7.341], [2.797, 4.492, 4.715], [9.468, 2.106, 8.292], [0.482, 1.453, 4.65], [5.377, 8.838, 7.843], [5.01, 9.129, 4.467], [1.522, 2.832, 9.641], [9.129, 8.546, 4.485], [8.027, 5.259, 1.672], [2.57, 9.777, 6.051], [0.165, 4.82, 0.525], [2.326, 6.173, 1.705], [8.544, 9.595, 8.466], [6.87, 5.908, 9.659], [0.787, 8.478, 0.809], [6.599, 8.259, 0.212], [4.12, 7.611, 9.913], [5.648, 3.157, 9.956], [5.327, 4.343, 6.23], [3.709, 2.681, 7.896], [9.333, 7.086, 9.978], [7.484, 10.226, 6.016], [9.55, 5.674, 4.94], [10.074, 10.137, 6.104], [9.994, 7.652, 6.91], [2.867, 7.837, 7.41], [7.513, 7.324, 7.891], [4.664, 7.047, 5.675], [10.091, 6.564, 2.424], [6.498, 2.998, 1.926], [2.34, 0.091, 0.476], [3.144, 0.457, 3.238], [8.457, 3.485, 3.559], [3.535, 8.665, 1.63], [6.771, 1.401, 8.154], [3.084, 2.216, 5.434], [8.73, 9.274, 1.165], [0.452, 3.519, 5.938], [7.049, 7.68, 5.658], [6.793, 5.559, 4.557], [4.823, 0.444, 6.183], [5.045, 6.187, 8.029], [8.545, 0.679, 3.194], [8.26, 2.403, 5.883], [3.749, 2.286, 0.894], [0.866, 9.248, 8.587], [0.497, 0.467, 2.34]], "Ti": [[9.43, 0.873, 1.418], [4.706, 0.47, 4.118], [3.106, 6.289, 8.593], [2.118, 9.753, 2.168], [3.649, 3.879, 6.326], [6.184, 6.054, 6.558], [3.987, 6.756, 1.405], [4.281, 8.821, 6.401], [9.635, 4.293, 2.106], [5.997, 7.432, 4.068], [3.108, 1.062, 6.993], [10.169, 3.612, 9.479], [8.238, 0.877, 9.051], [6.719, 1.326, 6.352], [10.121, 10.195, 4.107], [8.185, 4.536, 5.15], [6.679, 4.55, 0.532], [8.479, 5.763, 8.671], [1.504, 3.105, 4.481], [1.223, 8.665, 6.922], [5.985, 7.541, 9.037], [8.422, 8.649, 6.556], [10.366, 7.247, 4.114], [3.382, 3.209, 9.734], [3.743, 9.542, 10.139], [5.485, 1.859, 0.791], [0.866, 6.57, 0.694], [6.858, 9.628, 1.338], [7.249, 2.074, 3.345], [9.957, 8.86, 9.905], [10.14, 1.769, 6.43]], "Zn": [[3.106, 6.379, 4.561], [1.369, 0.858, 9.309], [8.282, 7.196, 1.499], [0.651, 5.488, 6.526]]}}, "run_times": ["melt and quench on the learned potential PET-MAD-S 1.6 (with VASP's single points, to correct its pressure), 6 runs (99 to 101 atoms): 4,748 to 8,318 s each on 4 vCPUs (AMD EPYC, Intel Xeon).", "r²SCAN+rVV10 relaxation in VASP, 6 runs (99 to 101 atoms): 800 to 12,471 s each on 16 vCPUs (AMD EPYC, Intel Xeon).", "r²SCAN response to a field in VASP, 4 runs (99 to 101 atoms): 2,004 to 3,606 s each on 16 vCPUs (AMD EPYC).", "r²SCAN+rVV10 force constants in VASP, 4 runs (99 to 101 atoms): 1,151 to 6,440 s each on 16 vCPUs (AMD EPYC, Intel Xeon).", "r²SCAN+rVV10 elastic constants in VASP, 6 runs (99 to 101 atoms): 4,245 to 6,514 s each on 16 vCPUs (AMD EPYC).", "HSE06 levels in VASP, 4 runs (99 to 101 atoms): 277 to 490 s each on 16 vCPUs (AMD EPYC).", "r²SCAN optical spectrum in VASP, 4 runs (99 to 101 atoms): 403 to 1,408 s each on 16 vCPUs (AMD EPYC, Intel Xeon)."]}